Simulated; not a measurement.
{"formula": "NH4NiPO4·H2O", "space_group": "Pmn2_1", "property": "lattice thermal conductivity", "of": {"temperature_K": 300}, "method": {"name": "harmonic phonons by finite displacements in r²SCAN+U+rVV10", "program": "Our DFT code for the forces and phonopy 4.13 for the interpolation, with our own scripts for the force constants and sums", "known_error": "In our tests of r²SCAN, 11 of 136 crystals with a measured structure had an imaginary mode, and in 7 crystals whose lowest mode was at 20i to 73i cm⁻¹, VASP's lay within 9 cm⁻¹ of it."}, "notes": ["Its magnetic state has less symmetry than its space group, as has any distortion that comes with it, which can split modes, and where it makes two kinds of one named point, the softer is listed.", "Wavevectors q are in the reciprocal axes of the conventional cell.", "The remaining notes are on the crystal's structure and ground state.", "In our tests on oxides of divalent Mn or Ni, the gap in r²SCAN with a U was mostly too narrow, by up to 1.8 eV.", "r²SCAN+U+rVV10 can choose the wrong magnetic order, or give one to a crystal that really has none."], "caution": "Some of these results are doubtful; see the notes after them.", "values": {"conductivity_W_per_m_K": null}, "structure": {"cell": {"a": 5.536, "b": 8.746, "c": 4.696}, "sites": [["N", "2a", 0, 0.0282, 0], ["H", "2a", 0, 0.9563, 0.1771], ["H", "2a", 0, 0.9626, 0.8138], ["H", "4b", 0.1402, 0.3115, 0.5565], ["H", "4b", 0.1532, 0.0946, 0.0053], ["Ni", "2a", 0, 0.4803, 0.1411], ["P", "2a", 0, 0.6911, 0.5668], ["O", "2a", 0, 0.2971, 0.4328], ["O", "2a", 0, 0.6671, 0.8869], ["O", "2a", 0, 0.8637, 0.5033], ["O", "4b", 0.2218, 0.6139, 0.4192]], "relaxed_in": "r²SCAN+U+rVV10 (U = 2.4 eV on Ni)", "starting_structure": "a calculated one from the Materials Project"}, "ground_state": {"method": "r²SCAN+U+rVV10", "program": "our DFT code", "energy_above_hull_meV_per_atom": 0, "magnetic_order": "antiferromagnetic"}, "notes_on_the_results": {"notes": ["No conductivity was calculated, since the Boltzmann equation needs every phonon to be real.", "There are imaginary modes at 2 of the 8 wavevectors that were calculated. The lowest calculated mode is 128i cm⁻¹ at q = (0, 1/2, 1/2). It has 51% of its kinetic energy on H and 40% on O. H moves furthest. So the crystal would distort at 0 K, unless zero-point motion prevents it. Heat can make such a structure stable, which harmonic phonons can't show."]}, "run_times": {"this_property": ["Our DFT code, r²SCAN+U+rVV10 single point, 381 runs (spin-polarised): from 12 s to 73 s (both of those: 56 atoms, 32 k-points) on 16 vCPUs, summing to 3.5 h.", "Our DFT code, PBEsol+U single point (56 atoms, 24 k-points, spin-polarised): 12 s on 16 vCPUs (AMD EPYC).", "Our DFT code, PBEsol+U relaxation, 2 runs (56 atoms, spin-polarised): 48 s (24 k-points, 9 steps) and 51 s (96 k-points, 2 steps) on 16 vCPUs (AMD EPYC).", "Our DFT code, PBEsol+U single point with band energies, 2 runs (56 atoms, 96 k-points, spin-polarised): 60 s (bands at 32 k-points) and 72 s (bands at 73 k-points) on 16 vCPUs (AMD EPYC).", "Our DFT code, PBEsol+U DFPT permittivity and Born charges with their ground state (56 atoms, 24 k-points, further k-points of its own for the field's response, spin-polarised): 64 s on 16 vCPUs (AMD EPYC).", "phonopy, phonon spectrum and thermal properties from given force constants (28 atoms): 12 s on 4 vCPUs (AMD EPYC).", "phonopy, phonon density of states from given force constants (28 atoms): 4 s on 4 vCPUs (AMD EPYC).", "Together these used 57 vCPU-hours."]}}